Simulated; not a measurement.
{"formula": "C16H12N2S", "space_group": "P-1", "property": "relaxed structure and formation energy", "method": {"name": "r²SCAN+rVV10", "program": "dft", "known_error": "On molecular and organic crystals with hydrogen in our tests, none with a Hubbard U, it put 14 formation energies 0.1 eV per atom below their measured enthalpies, and made volumes 5% too small, on average. Its competing phases and elements may have used any of our builds. Put on one zero, their energies agreed within 0.13 meV per atom in nine of ten, but about one magnetic run in fifty ended in another state."}, "notes": ["The hull is built from a list of measured and predicted phases of these elements, in the same method. Most of those were relaxed by a learned potential and then loosely by DFT, which in a few left the potential's cell as it was.", "The formation energy leaves out zero-point energy, which matters with so much hydrogen.", "The cohesive energy is relative to free atoms, and not to free molecules.", "An organic compound can lie far above the hull and still keep, since its bonds change only over high barriers.", "The groups are judged by their atoms' distances, and leave out bonds to metals.", "A label such as C1 counts that element's sites, in the structure's order.", "The formation energy is relative to graphite, H₂ molecules, N₂ molecules and orthorhombic S₈.", "Our list of phases has no other structure of this formula, so none was compared.", "In a crystal of molecules, the gap in r²SCAN+rVV10 was typically 35 to 45% narrower than by G₀W₀ in our tests."], "structure": {"cell": {"a": 7.913, "b": 8.825, "c": 10.165, "alpha": 105.06, "beta": 104.01, "gamma": 105.12}, "sites": [["C", "2i", 0.0463, 0.2225, 0.0251], ["C", "2i", 0.0629, 0.351, 0.1449], ["C", "2i", 0.0755, 0.5785, 0.8565], ["C", "2i", 0.1084, 0.8333, 0.0981], ["C", "2i", 0.1971, 0.5798, 0.3778], ["C", "2i", 0.2237, 0.4258, 0.2848], ["C", "2i", 0.2314, 0.6339, 0.9789], ["C", "2i", 0.2262, 0.3019, 0.3675], ["C", "2i", 0.2457, 0.7614, 0.1], ["C", "2i", 0.2445, 0.0787, 0.6247], ["C", "2i", 0.2655, 0.0938, 0.768], ["C", "2i", 0.2619, 0.9416, 0.5322], ["C", "2i", 0.3081, 0.9721, 0.8194], ["C", "2i", 0.3021, 0.8178, 0.5834], ["C", "2i", 0.3295, 0.8359, 0.7286], ["C", "2i", 0.3972, 0.476, 0.2548], ["H", "2i", 0.0894, 0.2566, 0.3778], ["H", "2i", 0.1189, 0.9307, 0.1932], ["H", "2i", 0.1541, 0.1674, 0.0272], ["H", "2i", 0.2156, 0.1753, 0.5858], ["H", "2i", 0.2537, 0.2029, 0.8388], ["H", "2i", 0.2571, 0.1968, 0.3075], ["H", "2i", 0.247, 0.93, 0.4208], ["H", "2i", 0.3273, 0.983, 0.9314], ["H", "2i", 0.3387, 0.5787, 0.9802], ["H", "2i", 0.3323, 0.364, 0.4736], ["H", "2i", 0.3647, 0.7412, 0.7674], ["H", "2i", 0.3658, 0.8043, 0.1964], ["N", "2i", 0.3237, 0.6787, 0.4942], ["N", "2i", 0.47, 0.4894, 0.7756], ["S", "2i", 0.0289, 0.4169, 0.6942]], "relaxed_in": "r²SCAN+rVV10", "before_relaxation": {"source": "a measured one from the Crystallography Open Database", "space_group": "P-1", "cell": {"a": 8.153, "b": 9.096, "c": 10.407, "alpha": 106.31, "beta": 104.37, "gamma": 103.64}, "sites": [["C", "2i", 0.0445, 0.2268, 0.0243], ["C", "2i", 0.0645, 0.3543, 0.1432], ["C", "2i", 0.0704, 0.5772, 0.8545], ["C", "2i", 0.1102, 0.8302, 0.0926], ["C", "2i", 0.1996, 0.5813, 0.3714], ["C", "2i", 0.2239, 0.4284, 0.2795], ["C", "2i", 0.2257, 0.6338, 0.971], ["C", "2i", 0.2304, 0.3118, 0.3621], ["C", "2i", 0.2436, 0.7609, 0.0896], ["C", "2i", 0.2547, 0.0758, 0.6181], ["C", "2i", 0.2613, 0.0861, 0.7526], ["C", "2i", 0.2737, 0.9422, 0.5271], ["C", "2i", 0.2903, 0.9635, 0.7985], ["C", "2i", 0.2988, 0.8174, 0.5712], ["C", "2i", 0.3112, 0.8296, 0.7086], ["C", "2i", 0.3918, 0.4732, 0.2491], ["H", "2i", 0.1198, 0.2816, 0.3802], ["H", "2i", 0.1244, 0.9153, 0.1735], ["H", "2i", 0.134, 0.1797, 0.0228], ["H", "2i", 0.2373, 0.1593, 0.5872], ["H", "2i", 0.2464, 0.1752, 0.8129], ["H", "2i", 0.248, 0.2164, 0.3068], ["H", "2i", 0.2693, 0.9366, 0.4357], ["H", "2i", 0.2959, 0.9705, 0.8905], ["H", "2i", 0.3158, 0.5875, 0.9696], ["H", "2i", 0.328, 0.3648, 0.4508], ["H", "2i", 0.3334, 0.7484, 0.7409], ["H", "2i", 0.3471, 0.8005, 0.1687], ["N", "2i", 0.3243, 0.6802, 0.4824], ["N", "2i", 0.4805, 0.4965, 0.7777], ["S", "2i", 0.0214, 0.415, 0.6946]]}}, "values": {"formation_energy_eV_per_atom": 0.058, "energy_above_hull_meV_per_atom": 233, "cohesive_energy_eV_per_atom": 5.23, "band_gap_eV": 3.05, "gap_is_direct": false, "least_direct_gap_eV": 3.07, "density_g_per_cm3": 1.41, "volume_Å3_per_atom": 10.07, "magnetic_order": "none", "covalent_groups_of_non_metals_per_formula_unit": {"C16H12N2S": 1}, "dimensions_of_bonding": 0, "is_polar": false, "nearest_neighbours_Å": {"C–H": 1.08, "C–N": 1.15, "C–C": 1.38, "C–S": 1.76}, "neighbours": {"C1, C4, C7, C9, C10, C11, C12, C13 and C15": "1 H at 1.08 to 1.09 Å and 2 C at 1.38 to 1.40 Å (C–C–C 118 to 121°)", "C2": "3 C (1 at 1.38, 1 at 1.39 and 1 at 1.51 Å)", "C3": "2 C at 1.39 Å (121° apart) and 1 S at 1.76 Å", "C5": "1 N at 1.26 Å, 1 C at 1.54 Å (N–C–C 120°) and 1 S at 1.77 Å", "C6": "4 C (1 at 1.46, 1 at 1.51 and 2 at 1.54 Å)", "C8": "3 H at 1.09 Å and 1 C at 1.54 Å", "C14": "2 C at 1.40 Å and 1 N at 1.40 Å", "C16": "1 N at 1.15 Å and 1 C at 1.46 Å (N–C–C 177°)", "H1, H2, H3, H4, H5, H6, H7, H8, H9, H10, H11 and H12": "1 C at 1.08 to 1.09 Å", "N1": "2 C at 1.26 and 1.40 Å (122° apart)", "N2": "1 C at 1.15 Å", "S": "2 C at 1.76 and 1.77 Å (92° apart)"}, "lowest_mixture_of_other_formulas": [{"formula": "C", "share_of_atoms": 0.484}, {"formula": "(NH4)2S", "space_group": "Fm-3m", "share_of_atoms": 0.355, "formation_energy_eV_per_atom": -0.377, "structure_is_from": "OQMD"}, {"formula": "CH4", "space_group": "I-43m", "share_of_atoms": 0.161, "formation_energy_eV_per_atom": -0.258, "structure_is_from": "the Materials Project"}], "energy_above_that_mixture_meV_per_atom": 233}, "measured": ["Measured at 291 K: a = 8.153 Å, b = 9.096 Å, c = 10.407 Å, α = 106.31°, β = 104.37° and γ = 103.64° (Bhattacharya et al., ACS omega, 2021; COD 4519004). The relaxed volume is 7.9% smaller. In the measured cell, the relaxed fractional coordinates put every atom but H within 0.21 Å of its measured place, and every H within 0.41 Å. A measured place of H is often rough, above all where it was found with X-rays, which hardly see H and put it too near the atom that it is bonded to."], "notes_on_the_results": {"notes": ["DFT reaches this structure both by itself and after a learned potential has taken the relaxation's first steps. No distortion of lower symmetry was looked for, except any that an order of spins or orbitals brings, so the crystal may be unstable against one.", "Its volume ends 8% smaller than in the measured structure from which it began. The calculation leaves out thermal and zero-point expansion.", "The strongest bonds, judged by their lengths, form separate C₁₆H₁₂N₂S groups, and the shortest contact between those is H–H at 2.16 Å. Between atoms other than H it is N–S at 3.23 Å.", "No moments survive from a start with parallel spins.", "The band gap is indirect, from a point near k = (−0.3, 0.26, 0.02) to the zone-boundary point k = (0, 0.5, 0). The least direct gap lies at the zone-boundary point k = (0, 0.5, 0). Here k is in the reciprocal axes of the conventional cell."]}, "run_times": {"relaxation_and_ground_state": ["The learned potential PET-MAD, first guess at the structure, which DFT may not use (62 atoms): 43 s on 4 vCPUs (AMD EPYC).", "r²SCAN+rVV10 single point, 2 runs (62 atoms, 18 k-points, spin-polarised): 10 to 22 s each on 16 vCPUs.", "r²SCAN+rVV10 relaxation, 4 runs (62 atoms): from 5 s (18 k-points, 2 steps) to 87 s (80 k-points, 2 steps) on 16 vCPUs, summing to 3.2 min.", "r²SCAN+rVV10 single point with band energies, 2 runs (62 atoms, 18 k-points): 37 s (bands at 38 k-points) and 48 s (bands at 77 k-points) on 16 vCPUs (Intel Xeon).", "Together these used 85 vCPU-minutes."]}}